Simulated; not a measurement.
{"formula": "SrPbCdCl6", "space_group": "P4_2nm", "property": "relaxed structure and formation energy", "method": {"name": "r²SCAN+rVV10", "program": "dft"}, "notes": ["A learned potential took the relaxation's first steps, and DFT finished it. No distortion of lower symmetry was looked for, except any that an order of spins or orbitals brings, so the crystal may be unstable against one.", "The values with spin–orbit coupling rest on a further run, with no atom moved. All the others leave it out. In our tests on four compounds of Pb, formation energies lay 0.12 eV per atom below measured enthalpies on average without the coupling, and 0.03 below with it.", "The hull is built from a list of measured and predicted phases of these elements, in the same method. Most of those were relaxed by a learned potential and then loosely by DFT, which in a few left the potential's cell as it was.", "Without spin–orbit coupling, which lowers free atoms of Tl, Pb, Bi and Po, the cohesive energy is too high.", "A label such as Cl1 counts that element's sites, in the structure's order.", "Our list of phases has no other structure of this formula, so none was compared.", "Without spin–orbit coupling, the gap in r²SCAN+rVV10 of a halide of Tl or Pb is typically about 10% too narrow.", "With spin–orbit coupling a gap in r²SCAN+rVV10 is usually too narrow, so it needn't be nearer the real one than the gap without."], "structure": {"cell": {"a": 6.511, "c": 12.778}, "sites": [["Sr", "2a", 0, 0, 0], ["Pb", "2a", 0, 0, 0.3321], ["Cd", "2a", 0, 0, 0.6663], ["Cl", "4c", 0.1898, 0.1898, 0.5124], ["Cl", "4c", 0.1896, 0.1896, 0.8199], ["Cl", "4c", 0.2122, 0.2122, 0.1658]], "relaxed_in": "r²SCAN+rVV10", "before_relaxation": {"source": "a calculated one from the Alexandria database", "space_group": "P4_2nm", "cell": {"a": 6.617, "c": 12.943}, "sites": [["Sr", "2a", 0, 0, 0], ["Pb", "2a", 0, 0, 0.3312], ["Cd", "2a", 0, 0, 0.6658], ["Cl", "4c", 0.1888, 0.1888, 0.5111], ["Cl", "4c", 0.1888, 0.1888, 0.8202], ["Cl", "4c", 0.2104, 0.2104, 0.1654]]}}, "values": {"formation_energy_eV_per_atom": -1.871, "energy_above_hull_meV_per_atom": 71, "cohesive_energy_eV_per_atom": 3.45, "band_gap_eV": 4.19, "gap_is_direct": false, "least_direct_gap_eV": 4.2, "density_g_per_cm3": 3.8, "volume_Å3_per_atom": 30.1, "magnetic_order": "none", "formation_energy_with_spin_orbit_eV_per_atom": -1.835, "band_gap_with_spin_orbit_eV": 3.63, "least_direct_gap_with_spin_orbit_eV": 3.63, "dimensions_of_bonding": 3, "is_polar": true, "nearest_neighbours_Å": {"Cd–Cl": 2.63, "Pb–Cl": 2.86, "Sr–Cl": 2.86}, "neighbours": {"Sr": "6 Cl (2 at 2.86, 2 at 2.88 and 2 at 2.89 Å) [SrCl₆ octahedron, angles 74 to 100°]", "Pb": "6 Cl (2 at 2.86 and 4 at 2.89 Å) [PbCl₆ octahedron, angles 74 to 100°]", "Cd": "6 Cl (4 at 2.63 and 2 at 2.65 Å) [CdCl₆ octahedron, angles 83 to 97°]", "Cl1": "1 Cd at 2.63 Å, 1 Sr at 2.86 Å and 1 Pb at 2.89 Å", "Cl2": "1 Cd at 2.63 Å, 1 Pb at 2.86 Å and 1 Sr at 2.89 Å", "Cl3": "1 Cd at 2.65 Å, 1 Sr at 2.88 Å and 1 Pb at 2.89 Å"}, "lowest_mixture_of_other_formulas": [{"formula": "CdCl2", "space_group": "R-3m", "share_of_atoms": 0.333, "formation_energy_eV_per_atom": -1.429, "structure_is_from": "the Materials Project"}, {"formula": "PbCl2", "space_group": "Pnma", "share_of_atoms": 0.333, "formation_energy_eV_per_atom": -1.464, "structure_is_from": "the Materials Project"}, {"formula": "SrCl2", "space_group": "Pnma", "share_of_atoms": 0.333, "formation_energy_eV_per_atom": -2.932, "structure_is_by_analogy": true}], "energy_above_that_mixture_meV_per_atom": 71}, "notes_on_the_results": {"notes": ["Through its 6 Cl, Sr shares edges with 1 Pb and 1 Cd, and corners with 4 Pb and 4 Cd. Through its 6 Cl, Pb shares edges with 1 Sr and 1 Cd, and corners with 4 Sr and 4 Cd. Through its 6 Cl, Cd shares edges with 1 Sr and 1 Pb, and corners with 4 Sr and 4 Pb.", "The formation energy is relative to fcc Sr (ferromagnetic in r²SCAN+rVV10, unlike the real metal; the moments lower that metal by about 8 meV per Sr atom), fcc Pb, hcp Cd and Cl₂ molecules.", "The SrCl₂ in the mixture lies 9 meV per atom below a measured form, which is in space group Fm-3m (COD 1541509).", "No moments survive from a start with parallel spins.", "The band gap is indirect, from a point near k = (0.4, 0.13, 0.5) to a point near k = (0.3, 0.3, 0.08). At their nearest, the two edges' k-points lie 0.28 Å⁻¹ apart. The least direct gap lies at a point near k = (0.28, 0.28, 0.07). Here k is in the reciprocal axes of the conventional cell."], "on_the_method": {"known_error": "On compounds with a large volume per atom in our tests, it missed measured formation enthalpies by 0.06 eV per atom and volumes by 1.7% on average. Its competing phases and elements may have used any of our builds. Put on one zero, their energies agreed within 0.13 meV per atom in nine of ten, but about one magnetic run in fifty ended in another state."}}, "run_times": {"relaxation_and_ground_state": ["The learned potential PET-MAD, first guess at the structure, which DFT may not use (18 atoms): 11 s on 4 vCPUs (AMD EPYC).", "r²SCAN+rVV10 single point, 3 runs (18 atoms): from 32 s (18 k-points) to 48 s (64 k-points) on 4 vCPUs (Intel Xeon), summing to 2.0 min.", "r²SCAN+rVV10 relaxation (18 atoms, 16 k-points, 4 steps): 37 s on 4 vCPUs (Intel Xeon).", "r²SCAN+rVV10 single point with band energies, 3 runs (18 atoms, 16 k-points): from 19 s (bands at 31 k-points) to 22 s (bands at 22 k-points) on 16 vCPUs (Intel Xeon), summing to 62 s.", "r²SCAN+rVV10+SOC single point with band energies, 2 runs (18 atoms, 18 k-points): 42 s (bands at 12 k-points) and 44 s (with a search for the band edges over many further k-points) on 16 vCPUs (Intel Xeon).", "Together these used 51 vCPU-minutes."]}}